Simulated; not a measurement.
{"formula": "Er3Al5O12", "space_group": "Ia-3d", "property": "the elastic constants, and the bulk, shear and Young's moduli, in a hybrid", "method": {"name": "small strains in a hybrid, starting from the crystal as relaxed in r²SCANh", "program": "dft", "run_in": "r²SCANh", "as_run": ["The DFT code strained the relaxed crystal in r²SCANh. Its stresses are corrected for a coarse k-mesh by runs of r²SCAN."], "in_general": "The crystal is strained slightly along each independent direction, in the hybrid that relaxed it and its own magnetic order. Each cell's atoms are relaxed on a coarse k-mesh, and r²SCAN's change of stress on a fine one corrects for that, except in a magnetic or correlated insulator, or where a strain nearly closes r²SCAN's gap. The moduli are Hill's means at 0 K. The DFT code relaxes the crystal and each strained cell's atoms, and gives the stresses. Our own scripts combine them and fit the constants.", "caveats": ["Our PAW files hold the 4f electrons of Er in the core, as those of a trivalent ion, so its 4f moments and levels are left out unless a method treats that shell by name."]}, "notes": ["The DFT code strained the relaxed crystal in r²SCANh. Its stresses are corrected for a coarse k-mesh by runs of r²SCAN."], "values": {"bulk_modulus_in_GPa": 199, "shear_modulus_in_GPa": 120, "Young's_modulus_in_GPa": 299}, "structure": {"cell": {"a": 11.905}, "sites": [["Er", "24c", 0.125, 0, 0.25], ["Al", "16a", 0, 0, 0], ["Al", "24d", 0.375, 0, 0.25], ["O", "96h", 0.0301, 0.0517, 0.6493]], "relaxed_in": "r²SCANh", "starting_structure": "a measured one from the Crystallography Open Database"}, "notes_on_the_results": {"notes": ["Elastic constants in GPa (atoms relaxed under strains of about 1%): C₁₁ = 355, C₁₂ = 121, C₄₄ = 122.", "A polycrystal, by Hill's mean: bulk modulus 199 GPa, shear modulus 120 GPa, Young's modulus 299 GPa, Poisson's ratio 0.25.", "Held at r²SCANh's lattice and not its own, and with its atoms relaxed, r²SCAN gives a bulk modulus of 200 GPa and a shear modulus of 118 GPa."]}, "run_times": {"this_calculation": ["r²SCAN relaxation in a fixed cell for the elastic constants, 3 runs (80 atoms, 3×3×3 k-mesh): from 18 s (3 steps) to 47 s (5 steps) on 16 vCPUs, summing to 96 s.", "r²SCANh relaxation in a fixed cell for the elastic constants, 2 runs (80 atoms, 2 k-points, 4 steps): 12 to 13 min each on 16 vCPUs (Intel Xeon).", "r²SCAN single point for the elastic constants, 2 runs (80 atoms, 2 k-points): 11 to 12 s each on 4 vCPUs (AMD EPYC).", "r²SCAN single point for the elastic constants, 2 runs (80 atoms, 3×3×3 k-mesh): 14 to 17 s each on 16 vCPUs (AMD EPYC).", "Together these used 7.3 vCPU-hours."]}}